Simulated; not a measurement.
{"formula": "Al2O3", "space_group": "R-3c", "property": "a dopant's or impurity's charge states, levels and formation energy", "of": {"defect": "interstitial Li"}, "series": ["Guests between the atoms in Al2O3 (R-3c)", "Li between the atoms in different crystals"], "results": {"r²SCAN": {"method": {"name": "r²SCAN supercell at one k-point, searched from several starting structures in PBEsol, corrected for its size, and set against HSE06's band edges, with the energies of the states that are stable or nearly so from a larger supercell of 190 atoms", "program": "VASP 6.6.1 for the supercells and the alignment of the band edges, and our DFT code for the host's permittivities, gap in HSE06 and competing phases, with our own scripts for the search, the relaxations and the size correction", "known_error": "As it's run here, against 10 measured levels of interstitials (all in Si or Ge), this method was 0.08 eV off on average, or 7% of the gap (18% at worst), where guessing mid-gap is 27% off. Any that it didn't find in the gap (2) count as at its edge. That passed our mark. The tests of the method as it's run here weren't blind: the calculation, and our rules for which values count, were refined after results on those cases had been seen, though nothing was fitted to them. Formation energies were checked only for 8 interstitial 3d metals in Si, and were 0.43 eV (16%) from measured ones on average, and mostly too low.", "formation_energies": "They are VASP's, all lowered by 0.02 eV, which is our DFT code's difference from it on single points at a charge of +1, each with its own elements. That is because VASP's PAW files here are lighter."}, "values": {"host_band_gap_in_HSE06_eV": 8.11, "stable_charges": [1, 0], "transition_levels": [{"charges": "+1/0", "rests_on": "a hydrogen-like model with r²SCAN's band mass", "above_valence_band_eV": 8.06, "below_conduction_band_eV": 0.05, "kind": "shallow donor"}], "formation_energy_with_fermi_level_at_valence_band_top_eV": {"+1": -2.82, "0": 5.24}, "formation_energy_with_fermi_level_in_mid_gap_eV": 1.24, "growth_for_these_energies": {"favours_the_defect": "most", "chemical_potentials_from_elements_at_0_K_eV": {"Li": -1.19}, "in_equilibrium_with": ["elemental Al", "solid LiAl₅O₈ from the Materials Project"]}}, "bader_charges": {"method": "Bader's partition of r²SCAN's density in our DFT code, on VASP's structures and spins, in units of e. They are usually much smaller than formal charges.", "by_the_cell's_charge": {"+1": {"guest": 0.86, "nearest_neighbours": [{"element": "Al", "count": 2, "mean_charge": 2.59, "in_the_perfect_crystal": 2.6}, {"element": "O", "count": 6, "mean_charge": -1.73, "in_the_perfect_crystal": -1.73}]}}}, "second_code": {"method": "Our DFT code repeated the stable states in r²SCAN as single points on VASP's structures and spins, with its own PAW files and its own energies of the elements. It then searched each for a lower electronic state, with the spin free and the atoms held. The structures, the band edges, any change in a larger supercell and any hydrogen-like estimate are taken from the first calculation, so those aren't checked.", "formation_energy_from_the_elements_in_mid_gap": {"VASP_eV": 0.07, "dft_eV": 0.05}, "search_by_charge": {"+1": "It found no state more than 0.05 eV lower."}}}, "HSE06": {"method": {"name": "HSE06 supercell at one k-point, with the atoms relaxed from where r²SCAN left them after a search in PBEsol, and corrected for its size, with r²SCAN's changes of energy in a larger supercell of 190 atoms", "program": "Our DFT code, after the semilocal runs in VASP 6.6.1, with our own scripts for the search, the relaxations and the size correction", "known_error": "As it's run here, against 9 measured levels of interstitials (all in Si or Ge), this method was 0.13 eV off on average, or 12% of the gap (28% at worst), where guessing mid-gap is 26% off. Any that it didn't find in the gap (2) count as at its edge. That missed our pass mark, since it lacked over a fifth of the levels. It gave no value for 1 more. The tests of the method as it's run here weren't blind: the calculation, and our rules for which values count, were refined after results on those cases had been seen, though nothing was fitted to them."}, "values": {"host_band_gap_eV": 8.12, "stable_charges": [1, 0], "transition_levels": [{"charges": "+1/0", "rests_on": "a hydrogen-like model with r²SCAN's band mass", "above_valence_band_eV": 8.07, "below_conduction_band_eV": 0.05, "kind": "shallow donor"}]}}, "DD-RSH-CAM": {"method": {"name": "DD-RSH-CAM supercell at one k-point, with the atoms relaxed from where r²SCAN left them after a search in PBEsol, and corrected for its size, with r²SCAN's changes of energy in a larger supercell of 190 atoms", "program": "Our DFT code, after the semilocal runs in VASP 6.6.1, with our own scripts for the search, the relaxations and the size correction", "known_error": "As it's run here, against 9 measured levels of interstitials (all in Si or Ge), this method was 0.23 eV off on average, or 20% of the gap (54% at worst), and mostly too high, where guessing mid-gap is 26% off. Any that it didn't find in the gap (2) count as at its edge. That missed our pass mark, since it lacked over a fifth of the levels. It gave no value for 1 more. The tests of the method as it's run here weren't blind: the calculation, and our rules for which values count, were refined after results on those cases had been seen, though nothing was fitted to them."}, "values": {"host_band_gap_eV": 9.99, "stable_charges": [1, 0], "transition_levels": [{"charges": "+1/0", "rests_on": "a hydrogen-like model with r²SCAN's band mass", "above_valence_band_eV": 9.94, "below_conduction_band_eV": 0.05, "kind": "shallow donor"}]}}}, "agreement": "The functionals r²SCAN, HSE06 and DD-RSH-CAM agree that this defect can turn positive (a donor level), and that it is stable at a charge of +1 and 0. A level counts here however deep it is, and needn't dope the crystal. The one level that can be compared is (+1/0): r²SCAN, HSE06 and DD-RSH-CAM make it shallow by the same hydrogen-like model, and differ by under 1% of the gap. These results aren't independent: the hybrids start from r²SCAN's structures and spins, or from each other's, and try no other charge, and r²SCAN takes HSE06's band edges.", "formation_energy_from_the_elements_in_mid_gap": {"about": "The guest comes from its element at 0 K, and any atom that it replaces returns to its own, so no compound limits their chemical potentials. The Fermi level is in the middle of HSE06's gap, and each method has its own lowest charge there. The elements have r²SCAN's structures and magnetic orders in each method, but for weak moments and moves worth under 0.05 eV, and any change that r²SCAN found in a larger supercell is added in each. Unless it's noted otherwise, the r²SCAN and rev-vdW-DF2 values are VASP's, shifted by our DFT code's difference from it on single points in r²SCAN. The HSE06 value comes from the same code and supercells as its levels, with no dispersion forces. The rev-vdW-DF2 value comes from single points in VASP on r²SCAN's structures and spins, at each charge within 0.5 eV of the lowest in r²SCAN. HSE06's and rev-vdW-DF2's formation energies haven't been checked against measurements.", "r²SCAN": {"program": "VASP, shifted towards our DFT code", "charge": 1, "energy_eV": 0.05}, "HSE06": {"program": "our DFT code", "charge": 1, "energy_eV": 0.12, "by_charge_with_fermi_level_at_valence_band_top_eV": {"+1": -3.94}}, "rev-vdW-DF2": {"program": "VASP, shifted towards our DFT code", "charge": 1, "energy_eV": 0.16}, "agreement": {"on_the_sign": "too near zero to tell", "spread_eV": 0.11, "spread_as_percent_of_the_mean_size": 100}}, "explaining_quantities": {"about": "These are for the first supercell, and the charges that came out stable, except those whose energy is only an estimate. Each functional relaxes from the last one's structure, and stops once it's predicted to gain under 8 meV more (16 in r²SCAN, after its first step), so distances may be a few hundredths of an Å off its own minimum, or still the last one's. One k-point can split bonds that should be equal, by as much as 6% for a soft centre in a narrow gap, and so a splitting of that size doesn't show a real distortion. A guest's move off its site may be false too. Orbitals are Kohn–Sham ones at the supercell's one k-point, which misses the band edges, and count from that functional's own valence-band top with no correction for the cell's charge, so they aren't transition levels. The nearest atoms needn't all be bonded.", "host_band_edges_on_r²SCAN's_structure_with_the_mean_potentials_aligned": {"r²SCAN": {"valence_band_top_eV": 0.0, "conduction_band_bottom_eV": 7.15}, "HSE06": {"valence_band_top_eV": -0.88, "conduction_band_bottom_eV": 7.23}}, "host_static_permittivity_in_r²SCAN_principal_values": [9.4, 9.4, 11.4], "r²SCAN": {"moments_and_shares": "within VASP's atomic spheres", "by_charge": {"+1": {"no_atom_moved_in_this_functional": true, "nearest_atoms_Å": {"O": [1.92, 1.92, 1.93, 1.94, 1.96, 1.96], "Al": [2.15, 2.15]}, "largest_move_of_a_host_atom_Å": 0.22, "the_cell's_moment_μB": 0, "highest_filled_orbital": {"eV": -0.15, "percent_on_the_guest": 0}, "lowest_empty_orbital": {"eV": 7.99, "percent_on_the_guest": 0}}}}, "HSE06": {"moments_and_shares": "Hirshfeld's and Voronoi's, in our DFT code", "by_charge": {"+1": {"nearest_atoms_Å": {"O": [1.92, 1.92, 1.94, 1.94, 1.95, 1.96], "Al": [2.14, 2.14]}, "largest_move_of_a_host_atom_Å": 0.21, "the_cell's_moment_μB": 0, "highest_filled_orbital": {"eV": -0.16, "percent_on_the_guest": 0}, "lowest_empty_orbital": {"eV": 8.99, "percent_on_the_guest": 0}}}}, "DD-RSH-CAM": {"moments_and_shares": "Hirshfeld's and Voronoi's, in our DFT code", "by_charge": {"+1": {"nearest_atoms_Å": {"O": [1.92, 1.92, 1.94, 1.94, 1.95, 1.96], "Al": [2.14, 2.14]}, "largest_move_of_a_host_atom_Å": 0.21, "the_cell's_moment_μB": 0, "highest_filled_orbital": {"eV": -0.17, "percent_on_the_guest": 0}, "lowest_empty_orbital": {"eV": 10.96, "percent_on_the_guest": 0}}}}}, "structure": {"host": {"relaxed_in": "r²SCAN", "relaxed_by": "our DFT code", "cell": {"a": 4.759, "c": 12.996}, "sites": [["Al", "12c", 0, 0, 0.1481], ["O", "18e", 0.3064, 0, 0.25]], "starting_structure": "a measured one from the Crystallography Open Database"}, "defect_in_r²SCAN": {"supercell_vectors_Å": [[-4.759, -8.244, 0.0], [-9.519, 0.0, 0.0], [-4.759, -2.748, -8.664]], "the_16_nearest_atoms_from_the_guest_by_charge_Å": {"+1": [["O", 1.57, -0.1, -1.1], ["O", 0.85, 1.33, 1.1], ["O", 0.69, -1.44, 1.1], ["O", -0.74, 1.42, -1.1], ["O", -0.9, -1.34, -1.1], ["O", -1.62, 0.09, 1.1], ["Al", -0.03, -0.01, 2.15], ["Al", -0.03, -0.01, -2.15], ["Al", 2.37, 1.37, -0.25], ["Al", 2.37, -1.4, 0.25], ["Al", -0.02, 2.76, 0.25], ["Al", -0.03, -2.77, -0.25], ["Al", -2.42, 1.38, -0.25], ["Al", -2.42, -1.39, 0.25], ["O", 3.07, 0.1, 1.07], ["O", 1.42, 2.73, -1.07]]}}}, "notes": {"on all the methods": ["Charges from +1 to −1 were calculated, in a supercell of 80 atoms whose images lie 9.5 Å apart. There, at one mean-value k-point, away from Γ, VASP relaxed ten defect structures with PBEsol, and then, with r²SCAN, the best at each charge that the defect held. A relaxation stops, often at its first step in the second functional, once it is predicted to gain under 4 meV more in the first or 8 meV in the second (16 after its first step), and that gain is counted. One that runs out of steps may have up to 50 meV left. The size correction (after Kumagai and Oba) uses a static permittivity of 9.4 to 11.4 by axis. Of the structures in PBEsol, 4 began from random places, at a charge of +1. Where PBEsol left other forms near the best there, the lowest few were relaxed in r²SCAN too. That stage found no clearly lower state that is counted.", "Only its likeliest places and some random ones were calculated, so a lower one may have been missed.", "A guest that takes a host atom's site, and leaves that atom between the others, can count as this defect too, but the search often misses such forms. The values aren't compared with those of the two as separate defects, which may cost less.", "Only the nearest neighbours are listed, so longer bonds may be left out.", "Every value leaves out spin–orbit coupling, which in r²SCAN hardly changes the host's gap.", "The host was relaxed with its symmetry kept. On a coarser k-mesh that both codes took, VASP's gap with the supercell's PAW files differs from our DFT code's in HSE06 by −0.025 eV (−0.3%), and in DD-RSH-CAM by −0.117 eV (−1.2%). The conduction-band bottom is set by our DFT code's gap, so depths below it from VASP's cells would change by as much against VASP's own.", "DD-RSH-CAM's share of exact exchange comes from the electronic permittivity in r²SCAN, and wasn't made self-consistent. Fitted to the screening in the random-phase approximation on r²SCAN's bands, its inverse range is 1.56 Å⁻¹.", "The search can still miss a lower structure. In 91 settled defects of a random sample, twelve further random starting structures at each charge that they held lowered the least energy at some Fermi level by over 0.1 eV in 11, in r²SCAN's first supercell. The median of those falls was 0.4 eV (17% of the gap), and the largest 1.9 eV. Counting unstable charges too, 27 of 424 states fell by over 0.1 eV. This record's values include no such further random structures.", "To scale any error here, 0.1 eV is 1.2% of this crystal's gap in HSE06. The tests and other runs of ours that the methods' notes cite mostly used earlier builds of the programs."], "on r²SCAN": ["Aligned by the mean electrostatic potential, HSE06's valence-band top lies 0.88 eV below r²SCAN's, and its conduction-band bottom 0.07 eV above r²SCAN's, whose gap is 7.15 eV with the supercell's settings. Unless it is said below, a deep level stays put while those edges move, so its depth changes by that edge's shift.", "With r²SCAN, VASP also relaxed the states that are stable or nearly so in a larger supercell, of 190 atoms whose images lie 12.7 Å apart, and corrected them likewise. That changed their energies by +0.02 eV at +1. The results include those changes, while the structures are the first cell's. Any other charge takes the change of the nearest one that was repeated. Counting from the valence-band top, the first cell alone gave (+1/0) shallow, about 0.053 eV from the conduction-band bottom by a hydrogen-like model.", "The level (+1/0) is shallow: no deeper state of its electron was found by a search that began in PBEsol, and a hydrogen-like model with a calculated band mass of 0.39 free-electron masses binds it by roughly 0.053 eV.", "At a charge of +1, it has 6 O at 1.92 to 1.96 Å and 2 Al at 2.15 Å.", "From its element at 0 K, whatever else that would form, it costs 1.19 eV less.", "O₂ is taken as no richer than at 1000 K and 1 bar, and all else is at 0 K. With the Fermi level less than 2.82 eV above the valence-band top its energy is below zero, so it would form until it had pushed the Fermi level back.", "HSE06 often makes so wide a gap too narrow, by a few tenths of an eV or, in the widest, by over 2 eV, so levels may lie further from one edge or both than is given, and one just inside the true gap may be missed. The edges' error also passes into the formation energies of charged states, and of those with a shallow or localised carrier.", "The chemical potentials rest on energies at 0 K in r²SCAN, by our DFT code, of the elements, the host and any competing phases, each relaxed within its symmetry and searched for lower magnetic states in small cells. Those phases were picked from lists of known and predicted crystals by earlier calculations and learned potentials' estimates, so one may have been missed. Unmeasured cells that seem to be only the host with a little of the guest weren't counted.", "The potentials depend on a compound of which our lists have no measured structure. If it isn't really so stable, the defect would usually cost less."], "on HSE06": ["Our DFT code then relaxed the perfect cell and two of the defect's structures in HSE06, on the same lattice. The perfect cell's atoms hardly moved. The valence-band top and the gap of 8.12 eV are HSE06's by our DFT code for the crystal's own cell, whose atoms were relaxed likewise, but on a k-mesh and with its symmetry kept. That widened the gap by 0.01 eV.", "At each structure's end our DFT code searched for a lower electronic state, with the net spin free. The atoms were held in that search, so it can miss a state that is lower only once they have moved. For the states that count it found none more than 0.03 eV lower.", "With r²SCAN, VASP also relaxed the states that are stable or nearly so in a larger supercell, of 190 atoms whose images lie 12.7 Å apart, and corrected them likewise. That changed their energies by +0.02 eV at +1. HSE06 wasn't run in that cell, and its energies at those charges are given the same changes. Any other charge takes the change of the nearest one that was repeated.", "As the Fermi level rises through the gap, the defect's charge goes from +1 to 0. (+1/0) is shallow: no deeper state of its electron was found, and a hydrogen-like model with a calculated band mass of 0.39 free-electron masses binds it by roughly 0.053 eV. No negative state was found to be stable in the gap.", "Counting from the valence-band top, the study from r²SCAN's energies, in HSE06's gap of 8.11 eV on r²SCAN's structure, has (+1/0) shallow, about 0.053 eV from the conduction-band bottom by a hydrogen-like model.", "At a charge of +1, it has 6 O at 1.92 to 1.96 Å and 2 Al at 2.14 Å.", "In HSE06 some of the charge is in a band at a charge of 0, so that state is left out.", "The defect's own relaxation in HSE06 gained 0.00 eV at +1.", "These further numbers aren't settled. A state at a charge of 0 isn't counted, since some of the charge is in a band. If it is counted, then by HSE06's own states, at +1 and 0, (+1/0) lies 0.53 eV inside the conduction band. The energy of so spread an electron depends on the cell. At its one k-point, the perfect crystal's lowest empty level lies 0.92 eV above the conduction-band bottom, and the electron gains up to 0.19 eV by exchange with itself.", "A shallow level's depth isn't the hybrid's own, since the model takes the mass and permittivity that the study in r²SCAN used. HSE06 often makes so wide a gap too narrow, by a few tenths of an eV or, in the widest, by over 2 eV, so levels may lie further from one edge or both than is given, and one just inside the true gap may be missed."], "on DD-RSH-CAM": ["Our DFT code then relaxed the perfect cell and two of the defect's structures in DD-RSH-CAM, on the same lattice. The perfect cell's atoms hardly moved. The valence-band top and the gap of 9.99 eV are DD-RSH-CAM's by our DFT code for the crystal's own cell, whose atoms were relaxed likewise, but on a k-mesh and with its symmetry kept. That widened the gap by 0.01 eV. DD-RSH-CAM's share of exact exchange falls from 100% at short range to 32% at long range, which is the inverse of the crystal's electronic permittivity, and is half way between at 0.3 Å.", "At each structure's end our DFT code searched for a lower electronic state, with the net spin free. The atoms were held in that search, so it can miss a state that is lower only once they have moved. For the states that count it found none more than 0.03 eV lower.", "With r²SCAN, VASP also relaxed the states that are stable or nearly so in a larger supercell, of 190 atoms whose images lie 12.7 Å apart, and corrected them likewise. That changed their energies by +0.02 eV at +1. DD-RSH-CAM wasn't run in that cell, and its energies at those charges are given the same changes. Any other charge takes the change of the nearest one that was repeated.", "As the Fermi level rises through the gap, the defect's charge goes from +1 to 0. (+1/0) is shallow: no deeper state of its electron was found, and a hydrogen-like model with a calculated band mass of 0.39 free-electron masses binds it by roughly 0.053 eV. No negative state was found to be stable in the gap.", "Counting from the valence-band top, the study from r²SCAN's energies, in HSE06's gap of 8.1 eV, has (+1/0) shallow, about 0.053 eV from the conduction-band bottom by a hydrogen-like model.", "At a charge of +1, it has 6 O at 1.92 to 1.96 Å and 2 Al at 2.14 Å.", "In DD-RSH-CAM some of the charge is in a band at a charge of 0, so that state is left out.", "The defect's own relaxation in DD-RSH-CAM gained 0.01 eV at +1.", "These further numbers aren't settled. A state at a charge of 0 isn't counted, since some of the charge is in a band. If it is counted, then by DD-RSH-CAM's own states, at +1 and 0, (+1/0) lies 0.14 eV inside the conduction band. The energy of so spread an electron depends on the cell. At its one k-point, the perfect crystal's lowest empty level lies 1.00 eV above the conduction-band bottom, and the electron gains up to 0.65 eV by exchange with itself.", "A shallow level's depth isn't the hybrid's own, since the model takes the mass and permittivity that the study in r²SCAN used. In our tests on oxides of Zn, Cd or main-group metals, DD-RSH-CAM's gap was usually wider than the measured one, in nine of them by 0.7 eV on average. So this gap may be too wide, and levels may lie nearer one edge or both than is given."]}, "run_times": ["HSE06 single point, with a search for lower states, in our DFT code (80 atoms): 145 s on 8 vCPUs (AMD EPYC).", "HSE06 relaxation, with a search for lower states, in our DFT code (80 atoms): 60 s on 8 vCPUs (AMD EPYC).", "HSE06 band edges of the host in our DFT code (10 atoms): 10 s on 16 vCPUs (AMD EPYC).", "HSE06 relaxation of the host's own cell in our DFT code (10 atoms): 27 s on 8 vCPUs (Intel Xeon).", "HSE06 band edges of the host in our DFT code (10 atoms): 23 s on 8 vCPUs (AMD EPYC).", "HSE06 relaxation, with a search for lower states, in our DFT code, 2 runs (81 atoms): 14 to 21 s each on one H200.", "DD-RSH-CAM single point, with a search for lower states, in our DFT code (80 atoms): 190 s on 8 vCPUs (AMD EPYC).", "DD-RSH-CAM relaxation, with a search for lower states, in our DFT code (80 atoms): 142 s on 8 vCPUs (AMD EPYC).", "DD-RSH-CAM band edges of the host in our DFT code (10 atoms): 16 s on 16 vCPUs (AMD EPYC).", "DD-RSH-CAM relaxation of the host's own cell in our DFT code (10 atoms): 128 s on 8 vCPUs (Intel Xeon).", "DD-RSH-CAM band edges of the host in our DFT code (10 atoms): 110 s on 8 vCPUs (Intel Xeon).", "DD-RSH-CAM relaxation, with a search for lower states, in our DFT code, 2 runs (81 atoms): 27 to 30 s each on one H200.", "HSE06 single point of a reference in our DFT code (1 atoms): 10 s on 8 vCPUs (AMD EPYC).", "r²SCAN single point, with a search for lower states, in our DFT code, 2 runs (80 to 81 atoms): 42 to 47 s each on 8 vCPUs (AMD EPYC, Intel Xeon).", "r²SCAN single point of a reference in our DFT code (1 atoms): 3 s on 8 vCPUs (AMD EPYC)."]}